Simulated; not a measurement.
{"conductor": "NiSi (MnP type)", "space_group": "Pnma (62)", "shape": "a free-standing (010) film", "atoms_in_the_bare_cut's_repeat": "Ni10Si10", "nominal_thickness_nm_at_r²SCAN's_lattice": 0.83, "series": ["The (010) films of NiSi (MnP type)"], "about": "The ballistic conductance counts the channels that are open along the current, with the atoms at rest. It's the most that this perfect periodic structure could pass, with ideal contacts, and isn't a resistivity: a real line conducts far less once it's longer than a mean free path, and roughness can scatter its surface's states most.", "method": "Plane-wave PAW DFT in VASP, in r²SCAN, PBEsol and RPBE, at 450 eV, with the datasets Si and Ni, about 15 Å of vacuum and no dipole correction. The structure is r²SCAN's, and in PBEsol and RPBE it's scaled evenly to that method's own bulk volume, without being relaxed again. The self-consistent run, which gives the work function, has a Gaussian smearing of 0.06 eV, and k-points that span 60 Å or more. In its fixed potential we took the bands and their slopes at 705 k-points in r²SCAN, on a mesh that is 3 times as fine near the Fermi level. Our own script then continued each level linearly across its cell of that mesh, found the chemical potential at 300 K, and averaged the number of open channels over the electrons' energies. The bulk's values are calculated likewise, along the same direction. The nominal thickness is that of a layer that holds the conductor's atoms at the bulk's mean volume for an atom. The excess energy is at 0 K, over as much of the bulk crystal as its atoms make. 1 fΩ m² is 10⁻¹⁵ Ω m², and one quantum is 77.5 µS.", "structure_found_by": "It's a flat cut through the crystal. It keeps r²SCAN's bulk lattice along its plane, in the shortest repeat. PBEsol relaxed all its atoms, both as cut and from a shaken start with no symmetry. The shaken one ended no lower, to within 7 meV, so r²SCAN then relaxed the other. Longer repeats and other packings weren't searched, so it needn't be the lowest form, and a real film might reconstruct or break up. r²SCAN's relaxation has 0.1 eV of smearing, and k-points that span 40 Å or more. With those it also tried a start with parallel moments and one with mixed signs. No moment of 0.1 μB stayed that lowers the cell by 3 meV, so the final runs start with no spin.", "tests": "Our sums gave free electrons' exact conductance within 1% in one, two and three dimensions, but they can miscount at a node or a small gap, usually upwards, unless the mesh there is very fine. Several metals' bulk conductances are within about 1% of those that a second code, our DFT code, gave by another method, and CoSi's and CuAl2's within 3%. A finer mesh moved most tested bulks' by at most about 1%. In seven films, of Cu, Ru, Mo, NiAl, MoP, CoSi and NbAs, a cutoff of 600 eV, 5 Å more vacuum, denser k-points or a finer mesh for the bands moved r²SCAN's conductance by at most 1.1%, its excess energy by 0.4% and its work function by 0.03 eV (0.7%). ", "lab_check": "The conductance hasn't been checked against measurements. The work functions missed our check, on 24 clean faces of ten elements, in films of 1.5 nm or more, against Derry, Kern and Worth's recommended values (as arXiv:1902.07811 quotes them). On average r²SCAN's were 0.28 eV (5.9%) off, PBEsol's 0.20 eV (4.2%) and RPBE's 0.41 eV (8.7%), mostly too low, where our mark was 5%. Their changes between faces were 38 to 43% off, against a mark of 35%, though about 89% had the right sign.", "results": {"r²SCAN": {"ballistic_conductance_along": {"[100]": {"in_quanta_of_2e2_over_h_per_nm_of_width": 5.67, "per_area_of_the_cross_section_per_fOhm_m2": 0.527, "the_bulk's_per_fOhm_m2": 0.647, "over_the_bulk's": 0.814, "quanta_with_the_chemical_potential_shifted_by_eV": {"-0.2": 5.2, "-0.1": 5.39, "+0.1": 6.22, "+0.2": 6.8}, "conductivity_over_the_bulk's_if_all_states_had_one_lifetime": 0.516}, "[001]": {"in_quanta_of_2e2_over_h_per_nm_of_width": 4.25, "per_area_of_the_cross_section_per_fOhm_m2": 0.394, "the_bulk's_per_fOhm_m2": 0.502, "over_the_bulk's": 0.785, "quanta_with_the_chemical_potential_shifted_by_eV": {"-0.2": 4.48, "-0.1": 4.19, "+0.1": 5.54, "+0.2": 6.35}, "conductivity_over_the_bulk's_if_all_states_had_one_lifetime": 0.453}}, "density_of_states_at_the_chemical_potential_per_eV_and_atom_of_the_conductor": 0.314, "the_bulk's_density_of_states": 0.248, "work_function_eV": 4.88, "excess_energy_eV_per_atom": 0.36, "excess_energy_per_nominal_surface_J_m2": 2.02}, "PBEsol": {"lengths_scaled_by": 0.9976, "ballistic_conductance_along": {"[100]": {"in_quanta_of_2e2_over_h_per_nm_of_width": 5.77, "per_area_of_the_cross_section_per_fOhm_m2": 0.537, "the_bulk's_per_fOhm_m2": 0.654, "over_the_bulk's": 0.82, "quanta_with_the_chemical_potential_shifted_by_eV": {"-0.2": 5.56, "-0.1": 5.44, "+0.1": 6.34, "+0.2": 6.75}, "conductivity_over_the_bulk's_if_all_states_had_one_lifetime": 0.513}, "[001]": {"in_quanta_of_2e2_over_h_per_nm_of_width": 4.38, "per_area_of_the_cross_section_per_fOhm_m2": 0.408, "the_bulk's_per_fOhm_m2": 0.511, "over_the_bulk's": 0.798, "quanta_with_the_chemical_potential_shifted_by_eV": {"-0.2": 4.66, "-0.1": 4.27, "+0.1": 5.66, "+0.2": 6.35}, "conductivity_over_the_bulk's_if_all_states_had_one_lifetime": 0.453}}, "density_of_states_at_the_chemical_potential_per_eV_and_atom_of_the_conductor": 0.338, "the_bulk's_density_of_states": 0.258, "work_function_eV": 4.88, "excess_energy_eV_per_atom": 0.38, "excess_energy_per_nominal_surface_J_m2": 2.15}, "RPBE": {"lengths_scaled_by": 1.0158, "ballistic_conductance_along": {"[100]": {"in_quanta_of_2e2_over_h_per_nm_of_width": 5.53, "per_area_of_the_cross_section_per_fOhm_m2": 0.505, "the_bulk's_per_fOhm_m2": 0.637, "over_the_bulk's": 0.793, "quanta_with_the_chemical_potential_shifted_by_eV": {"-0.2": 6.25, "-0.1": 5.24, "+0.1": 6.08, "+0.2": 6.49}, "conductivity_over_the_bulk's_if_all_states_had_one_lifetime": 0.466}, "[001]": {"in_quanta_of_2e2_over_h_per_nm_of_width": 4.41, "per_area_of_the_cross_section_per_fOhm_m2": 0.403, "the_bulk's_per_fOhm_m2": 0.49, "over_the_bulk's": 0.822, "quanta_with_the_chemical_potential_shifted_by_eV": {"-0.2": 4.74, "-0.1": 4.37, "+0.1": 5.3, "+0.2": 5.9}, "conductivity_over_the_bulk's_if_all_states_had_one_lifetime": 0.435}}, "density_of_states_at_the_chemical_potential_per_eV_and_atom_of_the_conductor": 0.386, "the_bulk's_density_of_states": 0.276, "work_function_eV": 4.68, "excess_energy_eV_per_atom": 0.303, "excess_energy_per_nominal_surface_J_m2": 1.65}}, "agreement_on_the_conductance_per_area": {"[100]": {"range_across_methods_as_percent_of_their_mean": 6, "it_is": "below the bulk's in every method"}, "[001]": {"range_across_methods_as_percent_of_their_mean": 3, "it_is": "below the bulk's in every method"}}, "inside_the_film": {"about": "In r²SCAN. The shares of the conductance along [100] weigh each state by its projections on the atoms' spheres, which favour d orbitals.", "layers": 5, "spacings_of_the_top_layers_in_the_bulk_and_here_A": [[1.669, 1.563], [1.669, 1.668], [1.669, 1.668]], "percent_of_the_conductance_by_layer_from_the_top": [["Ni2Si2", 24.6], ["Ni2Si2", 17.0], ["Ni2Si2", 16.7], ["Ni2Si2", 17.0], ["Ni2Si2", 24.6]]}, "structure_in_r²SCAN": {"repeat_A": [[5.1166, 0.0, 0.0], [0.0, 5.5713, 0.0]], "currents'_directions": {"[100]": [1.0, 0.0, 0.0], "[001]": [0.0, -1.0, 0.0]}, "atoms_A": [["Si", 3.455, -2.409, 7.583], ["Si", 0.896, -0.377, 7.583], ["Ni", 2.627, 1.053, 7.655], ["Ni", 0.069, -3.838, 7.655], ["Si", 4.189, 0.455, 9.179], ["Si", 1.63, -3.241, 9.179], ["Ni", 5.078, -1.716, 9.186], ["Ni", 2.52, -1.069, 9.186], ["Si", 3.476, -2.329, 10.85], ["Si", 0.917, -0.457, 10.85], ["Ni", 2.6, 1.052, 10.85], ["Ni", 0.042, -3.838, 10.85], ["Si", 4.189, 0.455, 12.521], ["Si", 1.63, -3.241, 12.521], ["Ni", 5.078, -1.716, 12.514], ["Ni", 2.52, -1.069, 12.514], ["Si", 3.455, -2.409, 14.117], ["Si", 0.896, -0.377, 14.117], ["Ni", 2.627, 1.053, 14.045], ["Ni", 0.069, -3.838, 14.045]]}, "run_times": ["r²SCAN relaxation of a bulk crystal, in VASP, 2 runs (8 atoms): 88 to 351 s each on 16 vCPUs (AMD EPYC).", "r²SCAN bands of a bulk crystal, in VASP (8 atoms): 718 s on 32 vCPUs (AMD EPYC).", "PBEsol relaxation of a bulk crystal, in VASP, which ended unfinished (8 atoms): 273 s on 16 vCPUs (AMD EPYC).", "PBEsol relaxation of a bulk crystal, in VASP (8 atoms): 122 s on 16 vCPUs (AMD EPYC).", "PBEsol bands of a bulk crystal, in VASP (8 atoms): 364 s on 32 vCPUs (AMD EPYC).", "RPBE relaxation of a bulk crystal, in VASP, which ended unfinished (8 atoms): 314 s on 16 vCPUs (AMD EPYC).", "RPBE relaxation of a bulk crystal, in VASP (8 atoms): 87 s on 16 vCPUs (AMD EPYC).", "RPBE bands of a bulk crystal, in VASP (8 atoms): 421 s on 32 vCPUs (AMD EPYC).", "PBEsol relaxation of a film, in VASP, 2 runs (20 atoms): 174 to 424 s each on 32 vCPUs (AMD EPYC, Intel Xeon).", "r²SCAN relaxation of a film, in VASP (20 atoms): 429 s on 32 vCPUs (AMD EPYC).", "r²SCAN single point of a film, in VASP, 2 runs (20 atoms): 581 to 701 s each on 32 vCPUs (AMD EPYC).", "r²SCAN bands of a film, in VASP (20 atoms): 5,030 s on 32 vCPUs (Intel Xeon).", "r²SCAN single point of a bulk crystal, in VASP (8 atoms): 231 s on 16 vCPUs (AMD EPYC).", "PBEsol bands of a film, in VASP (20 atoms): 3,366 s on 32 vCPUs (AMD EPYC).", "PBEsol single point of a bulk crystal, in VASP (8 atoms): 307 s on 16 vCPUs (AMD EPYC).", "RPBE bands of a film, in VASP (20 atoms): 2,879 s on 32 vCPUs (AMD EPYC).", "RPBE single point of a bulk crystal, in VASP (8 atoms): 152 s on 16 vCPUs (AMD EPYC)."]}